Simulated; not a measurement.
{"material": "amorphous SiO₂/largely crystalline HfO₂ with an oxide layer of 50% Nb and 50% Sn", "family": "dipole layers between amorphous silica and largely crystalline hafnia", "design": {"dopant": "Sn", "codopant": "Nb", "share": 50}, "added_cations_1e14_per_cm2": {"Nb": 3.63, "Sn": 3.63}, "method": "Learned potentials made this structure. NEP89 quenched the two films, and PET-MAD relaxed them, and then, with every mass set to 25 u, melted the middle of the stack at 5000 K, held it at 3200 K for 4.5 ps, cooled it to 1400 K in 9 ps and then to 100 K, and relaxed it. r²SCAN at 500 eV (PAW, Γ point, dipole correction) then relaxed it for up to 12 steps, towards 0.12 eV/Å. Atoms tagged 0 stayed where the potentials put them, and those tagged 2 moved as one body. The undoped stacks' and crystalline oxides' values were calculated beforehand in the DFT code, with the same PAW files. A threshold shift is the vacuum step of a blank, which is the same stack with a layer of HfO₂, less this stack's.", "check_against_measurements": "This method missed its check: for six elements, differences between mean shifts were 0.32 V off, where 0.25 was allowed and predicting no change gives 0.44. That supports a large change's direction, and not its size. The other quantities are unchecked. No measured shift was compared for Nb. No measured shift was compared for Sn.", "limits": "There is no silicon channel, gate metal or fixed charge, and the layer was put at the interface by hand. The potentials have no explicit long-range electrostatics. PET-MAD's energies favour large dipoles more than r²SCAN's do, so it probably exaggerates differences between layers. The slab's free faces can set its gap. The melt's height is fixed by an assumed volume for each oxide, which the added thickness mostly repeats.", "note": "This is one small glass. Its step scatters from glass to glass by 0.6 to 1.2 V, depending on the layer, so only the mean of many is a prediction. A state's shares are as the DFT code divides it among the atoms, and another division would give other shares.", "zero_of_the_shifts": "The blank only adds HfO₂ to HfO₂, which should shift nothing, yet its vacuum step lies 0.26 ± 0.05 V from that of the stack with no layer, for an unknown cause. So the zero of these shifts is unsure by about that much, and those from the blank were mostly more negative than the measured ones. This layer's mean shift is negative from the blank and positive from the stack with no layer, so the calculation doesn't show which way it moves a threshold.", "threshold_shift_of_all_cells_V": {"mean": -0.095, "standard_error": 0.073, "cells": 119, "mean_from_the_stack_with_no_layer": 0.182}, "r2SCAN": {"vacuum_step_hafnia_less_silica_eV": 0.495, "slab_gap_eV": 1.316, "highest_filled_state_shares": {"Si": 0.0, "O": 0.93, "Hf": 0.07, "Nb": 0.0, "Sn": 0.0}, "lowest_empty_state_shares": {"Si": 0.01, "O": 0.49, "Hf": 0.01, "Nb": 0.11, "Sn": 0.38}, "threshold_shift_V": -0.891, "largest_force_left_eV_per_angstrom": 1.035, "dopants": {"Nb": {"effective_coordination_number": 4.87, "oxygen_bond_angstrom": 1.948, "share_of_its_oxygens_on_Si": 0.11, "share_of_its_oxygens_on_Hf": 0.74}, "Sn": {"effective_coordination_number": 4.94, "oxygen_bond_angstrom": 2.032, "share_of_its_oxygens_on_Si": 0.17, "share_of_its_oxygens_on_Hf": 0.67}}, "Si_O_Si_bridges": 46, "oxygens_on_one_Si": 5, "O_O_bonds": 0}, "structure_from_the_learned_potentials": {"cell_angstrom": [10.5, 10.5, 30.0], "elements": "Si O O Si Si Si Si O O Si Si O Si O O O O O O Si O O Si O O O O Si O Si O Si O O O O O O Si O O O Si O Si O Si Si O Si O Si Si O O Si O O O O O O O Si O Si O O O O O O O O O O Hf O O O O O O Hf Hf O Hf Hf Hf Hf O Hf O O Hf Hf Hf O O O O O O Hf Hf O O O O O O O Hf O O Hf O O O O O Hf O Hf O O O O O O O Hf O Hf O Hf Hf O O O Hf O Hf Hf O Nb Sn Nb O O O O Sn O O Nb Sn O Nb O O O O O O O Sn O O O", "tags": "11100111110010101000110110011010100010101011100001110010100110110111010111121121121111111211121121112122112111212211122121112212122112112111221111111111111111111111111111", "positions_angstrom": [[0.453, 1.19, 12.769], [7.995, 10.114, 15.85], [3.498, 7.894, 11.282], [3.596, 3.694, 6.395], [5.059, 10.08, 8.214], [7.251, 4.644, 12.004], [1.304, 4.227, 12.977], [10.431, 9.994, 12.102], [1.064, 2.71, 13.587], [1.93, 7.466, 11.135], [6.963, 6.134, 7.982], [6.933, 4.547, 8.272], [10.112, 9.308, 10.655], [4.485, 0.013, 5.004], [4.073, 4.203, 10.483], [4.47, 0.942, 7.518], [1.718, 1.148, 11.72], [0.477, 1.61, 7.662], [4.698, 9.013, 7.067], [1.615, 8.083, 6.853], [2.912, 4.598, 12.827], [10.203, 5.71, 9.152], [4.222, 6.594, 6.347], [0.618, 4.298, 11.457], [7.627, 3.779, 10.65], [10.227, 4.294, 7.004], [6.672, 10.283, 8.381], [4.582, 9.043, 11.024], [4.075, 2.35, 12.347], [5.058, 1.201, 6.001], [5.686, 4.47, 12.502], [3.952, 9.093, 5.603], [9.961, 10.426, 9.483], [4.401, 7.62, 5.067], [2.312, 8.982, 5.644], [0.42, 6.954, 6.781], [1.3, 7.401, 12.601], [8.428, 6.353, 7.279], [4.243, 3.038, 9.365], [5.656, 6.439, 7.09], [0.945, 8.445, 10.272], [4.059, 3.789, 7.942], [3.297, 1.26, 11.441], [3.376, 1.752, 9.877], [7.156, 3.242, 9.192], [4.502, 2.638, 5.55], [7.608, 0.792, 7.482], [0.862, 3.185, 7.479], [8.03, 2.126, 8.354], [7.348, 7.565, 10.793], [4.35, 1.103, 18.265], [0.91, 4.938, 9.979], [9.959, 5.845, 7.52], [2.048, 3.235, 6.378], [8.739, 8.409, 10.753], [10.395, 0.1, 7.915], [6.917, 7.064, 9.303], [1.39, 3.783, 8.905], [3.802, 5.15, 5.746], [4.379, 9.515, 9.503], [4.1, 10.385, 11.809], [8.996, 0.065, 7.053], [0.679, 5.226, 14.068], [4.202, 3.946, 12.089], [0.916, 9.347, 7.654], [8.54, 2.537, 13.684], [5.76, 2.477, 9.43], [6.095, 8.517, 11.305], [6.688, 1.162, 6.166], [2.0, 6.087, 10.287], [2.917, 7.122, 7.262], [7.496, 6.229, 11.715], [3.437, 10.439, 20.827], [1.48, 3.556, 20.258], [1.088, 0.982, 20.566], [6.746, 0.263, 24.996], [7.431, 5.674, 17.473], [8.874, 10.367, 20.376], [8.676, 6.04, 23.356], [6.958, 7.175, 18.829], [5.024, 6.003, 17.4], [9.94, 3.999, 22.614], [3.853, 5.362, 20.079], [5.628, 6.491, 20.228], [0.048, 7.233, 19.098], [1.144, 5.556, 18.183], [0.734, 1.819, 15.876], [2.688, 8.639, 19.967], [0.108, 2.389, 21.617], [5.274, 5.84, 23.865], [9.179, 7.613, 21.19], [5.54, 2.317, 22.042], [6.446, 9.909, 18.351], [3.587, 9.431, 23.824], [2.716, 1.661, 19.338], [10.354, 5.971, 21.949], [7.613, 7.618, 22.65], [3.943, 2.513, 20.822], [4.364, 3.56, 15.363], [3.313, 3.328, 18.013], [6.659, 4.841, 24.84], [9.218, 2.292, 15.19], [0.379, 7.54, 23.12], [5.506, 9.882, 23.805], [0.046, 3.862, 18.625], [0.784, 7.896, 15.818], [7.42, 2.706, 22.906], [6.258, 6.029, 22.078], [2.023, 7.836, 18.13], [3.682, 7.751, 21.584], [1.998, 2.503, 22.74], [0.831, 1.971, 18.141], [2.751, 0.574, 22.568], [6.072, 7.91, 23.976], [4.535, 7.966, 19.144], [6.962, 10.204, 20.284], [6.626, 4.724, 19.286], [6.392, 0.295, 22.188], [4.632, 4.126, 22.842], [6.512, 8.389, 21.081], [3.52, 6.571, 24.368], [2.887, 4.137, 21.685], [1.394, 7.086, 20.535], [10.327, 0.194, 18.774], [8.555, 9.297, 23.267], [9.899, 0.831, 22.711], [2.705, 1.254, 16.029], [8.911, 2.427, 24.945], [9.856, 5.479, 19.949], [1.847, 5.666, 22.333], [4.467, 1.317, 23.392], [7.524, 2.855, 18.908], [8.711, 4.13, 17.8], [8.189, 0.955, 23.826], [5.541, 0.766, 15.774], [10.185, 9.314, 21.97], [8.313, 4.082, 24.041], [9.365, 2.727, 20.006], [8.549, 1.315, 17.822], [6.51, 1.76, 20.257], [2.47, 7.698, 23.123], [1.465, 9.63, 22.872], [0.795, 5.732, 15.959], [2.14, 9.287, 16.688], [0.607, 0.424, 14.208], [7.436, 1.308, 16.015], [3.179, 5.323, 18.181], [4.38, 1.984, 16.643], [8.227, 4.056, 13.156], [9.3, 8.334, 14.223], [4.254, 8.829, 16.533], [0.534, 9.158, 20.037], [4.619, 8.879, 14.348], [0.569, 3.787, 16.478], [9.449, 1.818, 12.535], [4.851, 5.366, 15.494], [9.049, 8.391, 16.177], [2.562, 9.175, 14.573], [5.747, 8.38, 17.656], [0.361, 10.455, 16.684], [7.039, 7.682, 16.417], [6.403, 2.621, 17.202], [7.147, 1.838, 14.108], [9.39, 6.43, 16.908], [4.632, 6.704, 14.282], [6.696, 5.098, 15.699], [0.671, 8.828, 13.835], [9.525, 8.808, 18.093], [2.194, 10.286, 18.509], [2.82, 5.692, 16.194]]}, "structure_after_r2SCAN": {"cell_angstrom": [10.5, 10.5, 30.0], "elements": "Si O O Si Si Si Si O O Si Si O Si O O O O O O Si O O Si O O O O Si O Si O Si O O O O O O Si O O O Si O Si O Si Si O Si O Si Si O O Si O O O O O O O Si O Si O O O O O O O O O O Hf O O O O O O Hf Hf O Hf Hf Hf Hf O Hf O O Hf Hf Hf O O O O O O Hf Hf O O O O O O O Hf O O Hf O O O O O Hf O Hf O O O O O O O Hf O Hf O Hf Hf O O O Hf O Hf Hf O Nb Sn Nb O O O O Sn O O Nb Sn O Nb O O O O O O O Sn O O O", "tags": "11100111110010101000110110011010100010101011100001110010100110110111010111121121121111111211121121112122112111212211122121112212122112112111221111111111111111111111111111", "positions_angstrom": [[0.437, 1.207, 12.688], [7.647, 10.013, 15.487], [3.458, 7.905, 11.198], [3.596, 3.694, 6.395], [5.059, 10.08, 8.214], [7.18, 4.697, 12.0], [1.27, 4.234, 12.926], [10.393, 10.008, 12.0], [1.026, 2.716, 13.549], [1.898, 7.467, 11.051], [6.963, 6.134, 7.982], [6.933, 4.547, 8.272], [10.079, 9.289, 10.574], [4.485, 0.013, 5.004], [4.146, 4.172, 10.492], [4.47, 0.942, 7.518], [1.782, 1.085, 11.762], [0.477, 1.61, 7.662], [4.698, 9.013, 7.067], [1.615, 8.083, 6.853], [2.896, 4.606, 12.806], [10.177, 5.704, 9.156], [4.222, 6.594, 6.347], [0.626, 4.25, 11.406], [7.472, 3.784, 10.669], [10.227, 4.294, 7.004], [6.672, 10.283, 8.381], [4.57, 9.024, 11.005], [4.118, 2.341, 12.386], [5.058, 1.201, 6.001], [5.612, 4.59, 12.618], [3.952, 9.093, 5.603], [9.931, 10.449, 9.463], [4.401, 7.62, 5.067], [2.312, 8.982, 5.644], [0.42, 6.954, 6.781], [1.243, 7.418, 12.501], [8.428, 6.353, 7.279], [4.249, 3.008, 9.353], [5.656, 6.439, 7.09], [0.907, 8.43, 10.178], [4.059, 3.789, 7.942], [3.354, 1.228, 11.496], [3.407, 1.726, 9.939], [7.125, 3.23, 9.173], [4.502, 2.638, 5.55], [7.608, 0.792, 7.482], [0.862, 3.185, 7.479], [8.03, 2.126, 8.354], [7.321, 7.577, 10.772], [4.248, 1.19, 17.935], [0.896, 4.934, 9.952], [9.959, 5.845, 7.52], [2.048, 3.235, 6.378], [8.714, 8.401, 10.696], [10.395, 0.1, 7.915], [6.881, 7.07, 9.296], [1.39, 3.783, 8.905], [3.802, 5.15, 5.746], [4.362, 9.615, 9.538], [4.163, 10.325, 11.948], [8.996, 0.065, 7.053], [0.602, 5.281, 13.915], [4.194, 3.937, 12.097], [0.916, 9.347, 7.654], [8.502, 2.538, 13.426], [5.75, 2.422, 9.366], [6.074, 8.52, 11.31], [6.688, 1.162, 6.166], [2.0, 6.07, 10.246], [2.917, 7.122, 7.262], [7.448, 6.263, 11.714], [3.288, 10.382, 20.592], [1.282, 3.584, 19.962], [0.97, 1.049, 20.308], [6.534, 0.285, 24.698], [7.219, 5.663, 17.319], [8.592, 10.452, 20.124], [8.464, 6.061, 23.058], [6.567, 7.12, 18.694], [4.931, 5.986, 17.003], [9.728, 4.021, 22.317], [3.657, 5.284, 19.757], [5.143, 6.712, 20.168], [-0.186, 7.412, 18.821], [1.151, 5.609, 17.942], [0.588, 1.907, 15.724], [2.4, 8.73, 19.693], [-0.101, 2.409, 21.349], [5.061, 5.861, 23.568], [8.948, 7.646, 20.895], [5.332, 2.351, 21.77], [6.182, 9.89, 18.092], [3.374, 9.453, 23.526], [2.517, 1.712, 19.069], [10.122, 6.0, 21.685], [7.4, 7.639, 22.352], [3.708, 2.49, 20.543], [4.22, 3.737, 15.169], [3.126, 3.292, 17.62], [6.446, 4.863, 24.542], [9.04, 2.238, 14.98], [0.166, 7.562, 22.822], [5.294, 9.904, 23.508], [-0.108, 3.996, 18.366], [0.682, 7.999, 15.496], [7.208, 2.728, 22.609], [6.06, 6.039, 21.79], [1.518, 8.059, 17.839], [3.594, 7.63, 21.256], [1.786, 2.524, 22.443], [0.633, 2.027, 17.872], [2.538, 0.596, 22.271], [5.859, 7.932, 23.678], [4.116, 7.937, 18.754], [6.701, 10.256, 20.038], [6.396, 4.578, 18.81], [6.179, 0.317, 21.891], [4.42, 4.148, 22.545], [6.206, 8.466, 20.836], [3.307, 6.593, 24.07], [2.658, 4.139, 21.428], [1.19, 7.308, 20.394], [9.951, 0.343, 18.544], [8.342, 9.319, 22.97], [9.686, 0.853, 22.413], [2.52, 1.156, 15.842], [8.698, 2.448, 24.648], [9.727, 5.54, 19.625], [1.634, 5.687, 22.036], [4.254, 1.339, 23.095], [7.356, 2.815, 18.563], [8.524, 4.111, 17.472], [7.976, 0.977, 23.529], [5.204, 0.613, 15.157], [9.976, 9.315, 21.702], [8.1, 4.104, 23.743], [9.176, 2.638, 19.625], [8.308, 1.256, 17.438], [6.288, 1.804, 19.937], [2.257, 7.72, 22.826], [1.252, 9.651, 22.574], [0.736, 5.864, 15.783], [1.911, 9.488, 16.5], [0.413, 0.426, 14.117], [7.301, 1.256, 15.602], [3.138, 5.265, 17.826], [4.201, 2.028, 16.358], [8.216, 4.106, 13.089], [9.096, 8.287, 14.015], [4.031, 8.924, 16.375], [0.231, 9.309, 19.695], [4.403, 9.282, 14.477], [0.42, 3.892, 16.245], [9.481, 1.878, 12.313], [4.8, 5.538, 15.063], [8.823, 8.398, 15.959], [2.46, 9.393, 14.304], [5.558, 8.327, 17.463], [0.137, 10.512, 16.53], [6.882, 7.631, 16.264], [6.169, 2.435, 16.73], [7.097, 1.788, 13.69], [9.326, 6.514, 16.787], [4.792, 7.359, 14.163], [6.555, 5.157, 15.394], [0.488, 8.825, 13.667], [9.141, 8.916, 17.857], [2.208, 10.352, 18.269], [2.765, 5.848, 15.867]]}, "run_times": ["melt and quench of 2 cells with the learned potential PET-MAD, 64 runs (170 atoms): 2,131 to 8,545 s each on 4 vCPUs (AMD EPYC, Intel Xeon).", "r²SCAN relaxation, 128 runs (170 atoms): 104 to 881 s each on 16 vCPUs (AMD EPYC, Intel Xeon).", "HSE06 single point, 3 runs (170 atoms): 659 to 1,040 s each on 16 vCPUs (AMD EPYC, Intel Xeon)."]}